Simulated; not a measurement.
{"material": "amorphous As₃₇Te₄₀Se₂₃", "nominal_atomic_percent": {"As": 37.0, "Se": 23.0, "Te": 40.0}, "how_its_cells_were_made": "A learned potential (a NEP) cooled 6 melts of about 99 atoms (starting temperature 1200 K) at 0.7 K/ps, under 0.3 GPa, and another, PET-MAD, annealed them. VASP, in r²SCAN+rVV10 without spin, then relaxed each glass's atoms and volume at 0 K. The melts were cooled under a load, which was chosen to bring six trial glasses near their measured densities. So fast a quench leaves more disorder than a real glass has, and the composition may really crystallise or unmix.", "cell": "Number 4 of 6. One cell's values scatter about the glass's.", "atoms_in_the_cell": {"As": 36, "Se": 23, "Te": 39}, "structure": {"method": "A learned potential's quench, last relaxed in r²SCAN+rVV10 by our DFT code.", "cubic_cell_side_angstrom": 14.644, "positions_angstrom": {"As": [[0.84, 6.62, 5.68], [3.6, 12.0, 13.97], [14.09, 1.04, 2.94], [10.42, 5.89, 1.08], [13.46, 4.87, 2.94], [8.96, 13.38, 9.45], [7.11, 12.22, 0.49], [0.12, 5.51, 10.49], [14.59, 13.71, 12.66], [1.06, 13.86, 2.42], [8.41, 12.2, 6.02], [14.36, 10.27, 7.88], [3.44, 9.08, 3.43], [6.09, 3.44, 8.94], [4.39, 6.65, 10.03], [11.45, 4.9, 9.39], [0.44, 7.93, 10.67], [11.41, 11.98, 3.95], [5.78, 1.44, 10.38], [3.25, 2.45, 2.52], [2.8, 13.17, 10.23], [2.1, 10.62, 12.59], [2.78, 3.49, 10.44], [11.05, 6.87, 6.27], [5.65, 7.86, 13.46], [6.96, 4.66, 1.98], [10.8, 9.4, 6.35], [12.18, 7.7, 1.46], [6.17, 11.23, 3.97], [4.37, 6.67, 6.21], [2.92, 3.74, 4.65], [6.45, 12.48, 11.38], [5.29, 5.42, 13.71], [5.79, 11.11, 13.31], [12.18, 0.71, 9.35], [3.69, 13.93, 12.46]], "Se": [[0.17, 11.53, 13.74], [6.61, 9.08, 4.98], [5.55, 13.7, 1.6], [4.87, 5.68, 1.47], [2.79, 8.45, 10.29], [13.65, 13.57, 8.54], [10.24, 13.4, 2.41], [4.32, 2.48, 11.97], [11.11, 4.15, 2.55], [12.82, 7.09, 3.74], [13.53, 2.04, 10.85], [5.84, 6.97, 8.08], [1.91, 5.71, 3.67], [1.81, 0.38, 13.44], [0.24, 12.25, 3.96], [6.29, 10.28, 1.75], [7.43, 4.44, 14.22], [3.77, 11.39, 4.09], [6.19, 7.92, 11.1], [13.99, 7.99, 8.52], [10.23, 12.71, 7.54], [13.15, 9.87, 5.85], [10.18, 9.85, 4.04]], "Te": [[8.16, 2.37, 7.74], [11.91, 9.07, 13.05], [6.27, 1.33, 5.94], [7.54, 4.68, 10.77], [13.9, 5.91, 0.55], [8.46, 11.01, 10.53], [2.04, 8.39, 14.04], [1.33, 9.32, 1.88], [1.2, 1.49, 9.63], [9.71, 7.43, 12.34], [12.42, 5.72, 11.7], [0.85, 2.65, 1.43], [10.69, 10.91, 0.06], [8.09, 8.55, 14.32], [2.97, 0.28, 3.99], [9.85, 2.01, 0.53], [8.79, 5.92, 5.29], [6.11, 1.33, 0.44], [1.54, 4.57, 12.45], [12.08, 2.17, 13.59], [2.41, 5.42, 7.47], [13.05, 11.36, 2.01], [6.27, 13.35, 7.02], [9.89, 6.82, 8.67], [4.63, 11.36, 9.87], [8.15, 0.55, 13.4], [8.48, 6.91, 2.68], [7.43, 10.01, 7.29], [0.28, 1.75, 5.35], [3.93, 0.46, 8.73], [2.08, 8.99, 5.67], [9.79, 3.16, 10.61], [12.96, 14.36, 14.64], [12.91, 11.41, 9.78], [12.53, 3.17, 5.75], [5.49, 4.56, 4.9], [8.99, 0.32, 4.07], [10.9, 0.9, 5.99], [10.89, 13.95, 11.18]]}}, "density": {"method": "The volume that VASP's r²SCAN+rVV10 gave after the learned potential's quench.", "known_error": "It was about 4% under the measured density in 32 chalcogenide glasses and films.", "g_per_cm3": 5.02}, "thermal_conductivity": {"method": "Calculated by the harmonic theory of Allen and Feldman, in r²SCAN+rVV10 without spin, by our plane-wave PAW DFT code. That relaxed the cell's atoms again at its volume, to 0.003 eV/Å, and found its force constants by perturbation theory, at 300 eV and Γ. They were interpolated to 4×4×4 wavevectors, with the long-ranged forces of the Born charges. A mode's diffusivity sums its couplings to the others by the heat flux, and we gave that sum's delta function a Gaussian's standard deviation of 0.33 meV, which is four spacings of the lower half of the modes. The modes have Bose–Einstein statistics, and the structure is frozen at every temperature. Anharmonicity, the long free paths of sound waves, any electrons' heat and a film's interfaces are left out.", "known_error": "It usually reads low, and it failed its check on changes. For about 35 chalcogenide glasses and films at room temperature, it gave a median of about 0.75 of the measured value, and 0.6 to 1.15 for eight in ten. Most bulk selenides read about 0.7, as did Ge₂Sb₂Te₅, the best-measured film, while one laboratory's films and two Te-rich glasses mostly read high. It followed the changes among bulk Ge–Ga–Se glasses, but among like tellurides it did worse than assuming none. Other temperatures are unchecked, and many such glasses soften or crystallise below 600 K.", "at_300_k_w_per_m_k": 0.129, "along_x_y_and_z_at_300_k_w_per_m_k": [0.142, 0.128, 0.117], "by_temperature_w_per_m_k": {"100 K": 0.121, "150 K": 0.126, "200 K": 0.128, "250 K": 0.129, "300 K": 0.129, "400 K": 0.13, "500 K": 0.13, "600 K": 0.13}}, "dielectric_response": {"method": "Perturbation theory in r²SCAN+rVV10 by our DFT code, on one shifted k-point, with the ions' part from the harmonic modes at Γ. One soft mode can dominate that part in a cell.", "known_error": "These weren't checked against measurements, and defect levels in a quenched cell's gap can inflate them. In 99 chalcogenide cells the electronic constant was a median 6% above that of a method in VASP, and the static one 9%. In this cell, the program warned that the k-points may be too few for this response.", "electronic_dielectric_constant": 12.2, "static_dielectric_constant": 18.9, "mean_born_charges_e": {"As": 1.23, "Se": -1.48, "Te": -0.26}}, "run_times": ["r²SCAN+rVV10 relaxation, perturbation theory with a field and Allen–Feldman sums in our DFT code (98 atoms): 1,244 s on 16 vCPUs (AMD EPYC)."]}